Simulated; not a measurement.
{"formula": "Ca2NiAu3Ga4", "space_group": "P-4m2", "property": "Bader charges", "method": {"name": "r²SCAN, with Bader's analysis of the density", "program": "our DFT code", "known_error": "In our tests on over 100 crystals, our DFT code's and VASP's mean charges of an element differed by 0.01 e in the median, and by about 0.3 e at most, in perchlorates, where our DFT code's match a calculation with all the electrons."}, "notes": ["Sites are numbered by element in the order of the structure's list, and are given only where an element's atoms differ by 0.05 e or more.", "A Bader charge is not an oxidation state: in a salt it's usually smaller, and in an alloy it also counts how the atoms share the space.", "Our own script averages the atoms' charges, and gives any maximum of the density on a bond between two like atoms of a non-metal or metalloid to those atoms.", "Electrons between the atoms, as in an electride, count as an atom's unless the density has a maximum there.", "The values leave out spin–orbit coupling."], "structure": {"cell": {"a": 4.207, "c": 10.883}, "sites": [["Ca", "2g", 0, 0.5, 0.2434], ["Ni", "1a", 0, 0, 0], ["Au", "1b", 0.5, 0.5, 0], ["Au", "2g", 0, 0.5, 0.644], ["Ga", "1c", 0.5, 0.5, 0.5], ["Ga", "1d", 0, 0, 0.5], ["Ga", "2g", 0, 0.5, 0.877]], "relaxed_in": "r²SCAN", "starting_structure": "a calculated one from the Alexandria database"}, "values": {"mean_charges_e": {"Ca": 1.45, "Ni": -0.31, "Au": -1.23, "Ga": 0.27}, "charges_of_unlike_sites_e": {"Au1": -1.05, "Au2": -1.32, "Ga1": 0.37, "Ga2": 0.37, "Ga3": 0.18}, "mean_basin_volumes_Å3": {"Ca": 14.1, "Ni": 16.8, "Au": 27.0, "Ga": 16.7}}, "ground_state": {"method": "r²SCAN", "program": "our DFT code", "energy_above_hull_meV_per_atom": 69, "magnetic_order": "none"}, "run_times": {"this_property": ["Our DFT code, r²SCAN single point with Bader charges (10 atoms, 432 k-points): 46 s on 4 vCPUs (AMD EPYC)."]}}